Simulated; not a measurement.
{"formula": "Ti2Pd5Pt", "space_group": "Pbam", "property": "electric field gradients and quadrupole couplings", "method": {"name": "r²SCAN", "program": "our DFT code", "known_error": "These runs use's own PAW data, which differ from the ground state's."}, "notes": ["The gradients are for atoms at rest. Vzz is the tensor's principal value of largest size. A coupling is the size of eQVzz/h, for the isotope's tabulated quadrupole moment Q (Stone, IAEA, INDC(NDS)-0833, 2021). A site's number counts its element's sites in the structure's order.", "Spin–orbit coupling is left out, which can move the gradients at and beside Pt. In our tests it moved some heavy elements' by next to nothing, and Bi's in Bi₂Se₃ by over half.", "We haven't compared a gradient at Pt with measurement, so the known error doesn't cover it."], "caution": "Some of these results are doubtful; see the notes after them.", "structure": {"cell": {"a": 5.521, "b": 11.043, "c": 3.885}, "sites": [["Ti", "4g", 0.2436, 0.3764, 0], ["Pd", "2b", 0, 0, 0.5], ["Pd", "4g", 0.2458, 0.1261, 0], ["Pd", "4h", 0.0049, 0.75, 0.5], ["Pt", "2d", 0, 0.5, 0.5]], "relaxed_in": "r²SCAN", "starting_structure": "a calculated one from the Alexandria database"}, "values": {"sites": {"Ti": {"Vzz_1e21_V_per_m2": 0.49, "asymmetry": 0.27, "isotope": "49Ti", "quadrupole_coupling_size_MHz": 2.94, "highest_NQR_line_MHz": 0.626}, "Pd1": {"Vzz_1e21_V_per_m2": -7.42, "asymmetry": 0.16, "isotope": "105Pd", "quadrupole_coupling_size_MHz": 118, "highest_NQR_line_MHz": 35.4}, "Pd2": {"Vzz_1e21_V_per_m2": -7.6, "asymmetry": 0.11, "isotope": "105Pd", "quadrupole_coupling_size_MHz": 121, "highest_NQR_line_MHz": 36.3}, "Pd3": {"Vzz_1e21_V_per_m2": -7.71, "asymmetry": 0.02, "isotope": "105Pd", "quadrupole_coupling_size_MHz": 123, "highest_NQR_line_MHz": 36.9}, "Pt": {"Vzz_1e21_V_per_m2": -14.9, "asymmetry": 0.1, "Vzz_axis": "at 90° to its shortest bond (to Ti)"}}}, "ground_state": {"method": "r²SCAN", "program": "our DFT code", "energy_above_hull_meV_per_atom": 11, "magnetic_order": "none"}, "notes_on_the_results": {"notes": ["Among the atoms of Pt, Vzz lies along 2 different directions.", "By Löwdin's projections in our DFT code, Pt's d orbitals hold 9.00 electrons, and dxy + dx²−y² − (dxz + dyz)/2 − dz² is −0.05, with z along the axis of Vzz. These counts move charge from anions to cations, so they compare only between sites with like neighbours, and to about 0.03 electron. A positive imbalance makes Vzz more positive, but uneven p orbitals, which aren't counted, often outweigh it.", "The gradient at Pd1, Pd2, Pd3 and Pt is what is left of large parts that cancel. In our repeats of gradients over 0.3 × 10²¹ V/m² that passed our other checks, our DFT code's and VASP's sizes differed by over a quarter at 3 of 36 sites of Pd.", "At Ti, Pd1, Pd2 and Pd3, a coarser mesh of k-points may change the gradient by up to a quarter, or by 0.04 × 10²¹ V/m² where it is small."]}, "run_times": {"this_property": ["Our DFT code, r²SCAN single point with electric field gradients (16 atoms, 800 k-points): 2.4 min on 4 vCPUs (Intel Xeon).", "Our DFT code, r²SCAN single point with electric field gradients on a coarser k-mesh as a check (16 atoms, 378 k-points): 57 s on 4 vCPUs (Intel Xeon).", "Our DFT code, r²SCAN single point (16 atoms, 378 k-points): 42 s on 16 vCPUs (Intel Xeon).", "Together these used 24 vCPU-minutes."]}}